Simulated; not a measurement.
{"formula": "GaSeS", "space_group": "P1", "property": "electronic permittivity and Born charges", "method": {"name": "HSE06 perturbation theory, with the ions held, on the structure from r²SCAN+rVV10", "program": "dft", "known_error": "In our tests of HSE06 on 19 crystals without moments, the electronic permittivity was typically 2% from the measured one, and at worst 35% too low."}, "notes": ["The indices and the reflectance, at normal incidence, hold well below the gap and above the vibrations, and the polarisability is by Clausius and Mossotti's relation. A single permittivity is a mean over directions, and the single index and the reflectance follow from the mean electronic permittivity. The principal indices are listed lowest first, and the birefringence is their spread.", "Tensors have x along a and y in the plane of a and b, and a Born tensor is that of the atom at its site's listed position, with a row for each direction of the field. An element's sites are numbered in the structure's order.", "The structure's stability wasn't tested in HSE06.", "The remaining notes are on the crystal's structure and ground state.", "The gap in r²SCAN+rVV10 is typically 20 to 30% too narrow, by our tests."], "caution": "Some of these results are doubtful; see the notes after them.", "structure": {"cell": {"a": 3.754, "b": 5.849, "c": 6.846, "alpha": 70.49, "beta": 85.71, "gamma": 80.56}, "sites": [["Ga", "1a", 0, 0, 0], ["Ga", "1a", 0.3156, 0.5752, 0.7415], ["Se", "1a", 0.8247, 0.6757, 0.4974], ["Se", "1a", 0.9075, 0.091, 0.3173], ["S", "1a", 0.1682, 0.5984, 0.0521], ["S", "1a", 0.4832, 0.1596, 0.789]], "relaxed_in": "r²SCAN+rVV10", "starting_structure": "a calculated one from the Alexandria database"}, "values": {"electronic_permittivity": 6.47, "refractive_index": 2.54, "principal_refractive_indices": [2.315, 2.422, 2.864], "birefringence": 0.549, "reflectance_below_the_gap": 0.19, "electronic_polarisability_Å3_per_formula_unit": 10.8, "electronic_permittivity_tensor": [[6.08, 0.4, -0.89], [0.4, 6.49, -1.1], [-0.89, -1.1, 6.85]], "born_charges_e": [{"site": "Ga1", "mean": 2.75, "tensor": [[2.96, -0.15, -0.11], [-0.2, 2.58, -0.72], [0.01, 0.64, 2.7]]}, {"site": "Ga2", "mean": 2.76, "tensor": [[2.83, -0.16, -0.38], [-0.2, 2.47, 0.01], [-0.09, -0.23, 2.98]]}, {"site": "Se1", "mean": -1.11, "tensor": [[-1.57, -0.04, 0.16], [-0.06, -0.56, 0.42], [0.07, 0.12, -1.22]]}, {"site": "Se2", "mean": -0.16, "tensor": [[-0.29, 0.4, -0.23], [0.38, 0.51, -0.57], [-0.36, -1.03, -0.69]]}, {"site": "S1", "mean": -1.95, "tensor": [[-1.18, -0.12, 0.36], [0.04, -2.73, 0.08], [0.22, -0.03, -1.95]]}, {"site": "S2", "mean": -2.28, "tensor": [[-2.75, 0.07, 0.2], [0.04, -2.27, 0.78], [0.15, 0.54, -1.82]]}]}, "ground_state": {"method": "r²SCAN+rVV10", "program": "dft", "energy_above_hull_meV_per_atom": 92, "magnetic_order": "none"}, "notes_on_the_results": {"notes": ["Those differ slightly, which adds to the error of any difference between the runs, and can by itself fail a check.", "The field's k-mesh was a little too coarse. So HSE06's response is corrected by two thirds of the change that r²SCAN shows from that mesh to a converged one, since HSE06's electronic permittivity changed by about that share in our tests. Uncorrected, the mean electronic permittivity is 6.33.", "Where the gap without exact exchange is narrow or closed, as it is here, HSE06's electronic permittivity can be far off."]}, "run_times": {"this_property": ["HSE06 single point (6 atoms, 72 k-points): 20 s on 16 vCPUs (Intel Xeon).", "HSE06 DFPT permittivity and Born charges with their ground state (6 atoms, 72 k-points): 13 min on 16 vCPUs (Intel Xeon).", "r²SCAN DFPT permittivity and Born charges with their ground state (6 atoms, 72 k-points): 44 s on 16 vCPUs (Intel Xeon).", "r²SCAN DFPT permittivity and Born charges with their ground state (6 atoms, 160 k-points, further k-points of its own for the field's response): 51 s on 16 vCPUs (Intel Xeon).", "Together these used 3.9 vCPU-hours."]}}